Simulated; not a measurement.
{"formula": "MgTa2Pd9", "space_group": "P4/mmm", "property": "plasma frequency and Fermi velocity", "method": {"name": "r²SCAN", "program": "The DFT code and BoltzTraP2 26.3.1", "known_error": "In our tests on 28 metals, its plasma frequencies missed the measured ones by 13% in the median and were mostly too high, most of all in the magnets Fe and FeSn, at 1.7 and 2.6 times the measured."}, "notes": ["BoltzTraP2 interpolated the bands from 728 irreducible k-points. The sums over the Fermi surface are at 300 K, without spin–orbit coupling. The plasma frequency is Drude's, unscreened. All electrons are taken to have one mean free path λ, which isn't calculated. Correlations that make electrons heavier are left out."], "structure": {"cell": {"a": 3.931, "c": 11.808}, "sites": [["Mg", "1a", 0, 0, 0], ["Ta", "2g", 0, 0, 0.3258], ["Pd", "1c", 0.5, 0.5, 0], ["Pd", "2e", 0, 0.5, 0.5], ["Pd", "2h", 0.5, 0.5, 0.3377], ["Pd", "4i", 0, 0.5, 0.1729]], "relaxed_in": "r²SCAN", "starting_structure": "a calculated one from the Alexandria database"}, "values": {"plasma_frequency_eV": 2.18, "rms_fermi_velocity_1e5_m_per_s": 3.82, "resistivity_times_mean_free_path_1e-16_ohm_m2": 47.7, "lowest_plasma_frequency_eV": 1.78, "highest_plasma_frequency_eV": 2.36, "resistivity_times_mean_free_path_along_best_axis_1e-16_ohm_m2": 41.1, "resistivity_times_mean_free_path_along_worst_axis_1e-16_ohm_m2": 70.2}, "ground_state": {"method": "r²SCAN", "program": "dft", "energy_above_hull_meV_per_atom": 15, "magnetic_order": "none"}, "notes_on_the_results": {"notes": ["The plasma frequency is 2.36 eV in the ab plane and 1.78 along c, with a root mean square of 2.18. On their own k-mesh, these sums have 0.19 states per eV and atom at the Fermi level.", "The resistivity times λ is 41.1 × 10⁻¹⁶ Ω m² in the ab plane and 70.2 along c, with a harmonic mean of 47.7."]}, "run_times": {"this_property": ["r²SCAN single point with band energies (12 atoms, 256 k-points, bands at 56 k-points): 49 s on 4 vCPUs (Intel Xeon).", "r²SCAN single point with band energies, 6 runs (12 atoms, 256 k-points): from 9 s (bands at 126 k-points) to 47 s (bands at 728 k-points) on 16 vCPUs, summing to 2.7 min.", "BoltzTraP2, band interpolation and Boltzmann transport, 4 runs (12 atoms, 6 bands): from 5 s (56 irreducible k-points) to 8 s (728 irreducible k-points) on 4 vCPUs (AMD EPYC), summing to 24 s.", "Together these used 48 vCPU-minutes."]}}